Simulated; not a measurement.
{"formula": "(NH4)3Ta2(NH)3Cl7", "space_group": "Cmcm", "property": "orbital make-up of the electronic states", "method": {"name": "r²SCAN+rVV10, with Löwdin's projections of the states", "program": "our DFT code", "known_error": "In our tests on 61 crystals, our DFT code and VASP agreed within 0.05 eV on a centre and 1 point on a share nine times in ten, but another choice of orbitals often changes a share by 10 to 60% of itself, and typically moves a centre by 0.1 eV, or by 0.3 for an early metal's d and 0.7 for a metal's p."}, "notes": ["Our DFT code projects the states on free atoms' orbitals, made orthogonal by Löwdin's method, and our own script averages over energy, so counts and shares are approximate.", "A shell's centre is the mean energy of the middle 80% of its filled states, over all its element's atoms, and its marks are the means around their 10% and 90% points. Its count includes its share of the bonds, so a formally empty shell has one too.", "What a shell has below the lowest energy that is counted, as in the 2s bands of N, O and F, is left out, so its count can be short.", "Energies are from the valence-band top, and states are counted down to −12 eV. A shell may have gaps between its marks, so its centre is a mean and needn't be a level. Weight in a distant band can pull a mark far out, and the centre too.", "The shares of the highest filled and the lowest empty state are means over any states that are degenerate with them. Those within 0.3 eV can differ, since a flatter band nearby can outweigh that state.", "The rest of the states lies in shells that aren't named, such as most elements' outer s, or in no orbital, as between the atoms. Most metals' empty p shells aren't projected on, so their neighbours' counts and shares take in part of that weight.", "These states are calculated without spin–orbit coupling, which would split Ta 5d.", "The remaining notes are on the crystal's structure and ground state.", "The gap in r²SCAN+rVV10 is typically 20 to 30% too narrow, by our tests."], "caution": "The crystal's structure or ground state is in some doubt; see the notes after the results.", "values": {"filled_shells": {"Ta 5d": {"electrons_per_atom": 2.6, "centre_eV": -3.44, "lower_mark_eV": -5.5, "upper_mark_eV": -1.3}, "N 2p": {"electrons_per_atom": 4.2, "centre_eV": -5.67, "lower_mark_eV": -8.2, "upper_mark_eV": -0.8}, "H 1s": {"electrons_per_atom": 0.4, "centre_eV": -7.76, "lower_mark_eV": -8.3, "upper_mark_eV": -4.9}, "Cl 3p": {"electrons_per_atom": 5.5, "centre_eV": -1.71, "lower_mark_eV": -3.4, "upper_mark_eV": -0.6}}, "shares_within_0.3_eV_of_the_valence_band_top_percent": {"N 2p": 48, "Cl 3p": 47, "Ta 5d": 3, "the rest": 2}, "shares_within_0.3_eV_of_the_conduction_band_bottom_percent": {"Ta 5d": 78, "Cl 3p": 13, "H 1s": 5, "N 2p": 1, "the rest": 3}, "shares_of_the_highest_filled_state_percent": {"N 2p": 49, "Cl 3p": 48, "Ta 5d": 2, "the rest": 1}, "shares_of_the_lowest_empty_state_percent": {"Ta 5d": 81, "Cl 3p": 16, "H 1s": 1, "the rest": 2}}, "structure": {"cell": {"a": 10.813, "b": 19.012, "c": 7.758}, "sites": [["Ta", "4a", 0, 0, 0], ["Ta", "4c", 0, 0.1746, 0.25], ["N", "4c", 0, 0.5989, 0.25], ["N", "4c", 0, 0.9681, 0.25], ["N", "8f", 0, 0.1054, 0.0687], ["N", "8g", 0.2613, 0.8597, 0.25], ["H", "4c", 0, 0.9147, 0.25], ["H", "8f", 0, 0.1373, 0.5374], ["H", "8f", 0, 0.4331, 0.6439], ["H", "8g", 0.0775, 0.6299, 0.25], ["H", "8g", 0.2045, 0.9028, 0.25], ["H", "8g", 0.1473, 0.3805, 0.25], ["H", "16h", 0.2486, 0.1704, 0.6426], ["Cl", "4c", 0, 0.4387, 0.25], ["Cl", "8e", 0.224, 0, 0], ["Cl", "8f", 0, 0.2686, 0.0225], ["Cl", "8g", 0.2243, 0.1871, 0.25]], "relaxed_in": "r²SCAN+rVV10", "starting_structure": "a measured one from the Crystallography Open Database"}, "ground_state": {"method": "r²SCAN+rVV10", "program": "our DFT code", "energy_above_hull_meV_per_atom": 95, "magnetic_order": "none"}, "notes_on_the_results": {"notes": ["The remaining notes are on the crystal's structure and ground state.", "The crystal's relaxation moved far from the starting structure.", "Its volume ends 6% larger and its cell's a ends 6% longer than in the measured structure from which it began, which is beyond the usual error."]}, "run_times": {"this_property": ["Our DFT code, r²SCAN+rVV10 single point with density of states (60 atoms, 36 k-points, 252-point k-mesh for the density of states): 71 s on 16 vCPUs (AMD EPYC)."]}}